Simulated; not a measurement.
{"formula": "Gd3CuSnS7", "space_group": "P6_3", "property": "dielectric response", "method": {"name": "r²SCAN finite displacements for the vibrations and the Born charges, by forces and Berry phases, and HSE06 perturbation theory for the electronic permittivity, at 0 K, in its magnetic order and averaged over that order's domains", "program": "dft", "known_error": "In our tests of this method on magnetic insulators in which HSE06 gave a value, most of them with a U, the electronic permittivity was typically 5% from the measured one (12 crystals, whose mean errors reached 10%), and the static one typically 7% (15, many measured at room temperature, whose mean errors reached 21%)."}, "notes": ["Perturbation theory here doesn't take r²SCAN with spin, so the electronic permittivity is HSE06's, on the same structure.", "The indices and the reflectance, at normal incidence, hold well below the gap and above the vibrations, and the polarisability is by Clausius and Mossotti's relation. A single permittivity is a mean over directions, and the single index and the reflectance follow from the mean electronic permittivity. The principal indices are listed lowest first, and the birefringence is their spread.", "Tensors have x along a and y in the plane of a and b, and a Born tensor is that of the atom at its site's listed position, with a row for each direction of the field. An element's sites are numbered in the structure's order.", "The listed frequencies are harmonic, at Γ and transverse, with each degenerate set given once. Stability away from Γ wasn't calculated.", "The static permittivity is for a cell that keeps its shape, so it leaves out any part from a piezoelectric strain.", "The values leave out spin–orbit coupling.", "The remaining notes are on the crystal's structure and ground state.", "The gap in r²SCAN is typically 20 to 30% too narrow, by our tests.", "r²SCAN can choose the wrong magnetic order, or give one to a crystal that really has none."], "caution": "The crystal's structure or ground state is in some doubt; see the notes after the results.", "structure": {"cell": {"a": 9.825, "c": 6.261}, "sites": [["Gd", "6c", 0.151, 0.3601, 0], ["Cu", "2a", 0, 0, 0.1086], ["Sn", "2b", "1/3", "2/3", 0.4331], ["S", "2b", "1/3", "2/3", 0.8132], ["S", "6c", 0.0836, 0.5622, 0.2573], ["S", "6c", 0.1133, 0.2588, 0.5777]], "relaxed_in": "r²SCAN", "starting_structure": "a calculated one from the Materials Project"}, "values": {"static_permittivity": 15.1, "electronic_permittivity": 6.67, "ionic_permittivity": 8.43, "refractive_index": 2.58, "principal_refractive_indices": [2.568, 2.59, 2.59], "birefringence": 0.022, "reflectance_below_the_gap": 0.195, "electronic_polarisability_Å3_per_formula_unit": 40.9, "static_permittivity_tensor": [[15.3, 0, 0], [0, 15.3, 0], [0, 0, 14.6]], "electronic_permittivity_tensor": [[6.71, 0, 0], [0, 6.71, 0], [0, 0, 6.59]], "born_charges_e": [{"site": "Gd", "mean": 4.12, "tensor": [[3.54, -0.1, 0.21], [0.01, 4.98, 0.41], [0.1, -0.26, 3.83]]}, {"site": "Cu", "mean": 0.22, "tensor": [[0.23, -0.03, 0], [0.03, 0.23, 0], [0, 0, 0.21]]}, {"site": "Sn", "mean": 3.38, "tensor": [[3.25, 0.11, 0], [-0.11, 3.25, 0], [0, 0, 3.64]]}, {"site": "S1", "mean": -2.31, "tensor": [[-2.18, -0.04, 0], [0.04, -2.18, 0], [0, 0, -2.56]]}, {"site": "S2", "mean": -2.24, "tensor": [[-2.41, 0.19, 0.13], [0.23, -2.34, -0.12], [0.42, -0.02, -1.96]]}, {"site": "S3", "mean": -2.31, "tensor": [[-2.95, -0.04, 0.12], [-0.17, -1.69, -0.36], [0.1, -0.25, -2.29]]}], "infrared_active_frequencies_cm-1": [37, 72, 73, 86, 101, 117, 118, 145, 179, 187, 189, 197, 206, 211, 219, 238, 279, 318, 327, 346, 357, 384], "permittivity_that_each_adds": [0.0, 0.07, 0.33, 0.32, 0.3, 0.2, 1.12, 0.27, 0.01, 0.03, 1.47, 1.41, 0.23, 1.08, 1.1, 0.03, 0.17, 0.04, 0.02, 0.01, 0.13, 0.08], "other_optical_frequencies_cm-1": [59, 66, 74, 78, 83, 91, 97, 112, 123, 145, 171, 181, 207, 213, 221, 227, 240, 260, 266, 311, 326, 351, 364, 382], "highest_polar_longitudinal_frequency_cm-1": 394}, "ground_state": {"method": "r²SCAN", "program": "dft", "energy_above_hull_meV_per_atom": 0, "magnetic_order": "ferrimagnetic", "kind_of_order_is_decided_in_this_method": false}, "notes_on_the_results": {"notes": ["Of the 8.43 that the ions add to the mean permittivity, 1.47 comes from the vibration at 189 cm⁻¹ (kinetic energy 75% S and 19% Gd), 1.41 from that at 197 cm⁻¹ (90% S) and 1.12 from that at 118 cm⁻¹ (41% Gd, 33% Cu and 25% S). The lowest vibration that adds 0.1 or more is at 73 cm⁻¹ (87% Cu), and adds 0.33. The polar vibrations' mean frequency, weighted by what each adds and taken over inverse squares, is 148 cm⁻¹.", "The lowest optical vibration's kinetic energy is 87% Gd and 12% S, and the highest one's 82% S and 18% Sn.", "For comparison, the crystal was relaxed again and calculated wholly in PBEsol. Its volume there is 5.0% smaller. Its gap on the k-mesh is then 1.23 eV. That gives a mean electronic permittivity of 9.08 and a static one of 18.1, with the lowest vibration at 45 cm⁻¹. That relaxation, and any run in PBEsol with phonons or Berry phases, count in this record's times, but not in its values.", "The remaining notes are on the crystal's structure and ground state.", "The magnetic order is undecided, since the lowest states are too close to rank with confidence."]}, "run_times": {"this_property": ["r²SCAN finite-difference Γ-point phonons with their ground state (24 atoms, 45 k-points, spin-polarised): 30 min on 16 vCPUs (AMD EPYC).", "r²SCAN single point with Berry-phase polarisation, 73 runs (24 atoms, 45 k-points, spin-polarised): 24 s to 2.0 min each on 16 vCPUs, summing to 56 min.", "HSE06 single point (24 atoms, 12 k-points, spin-polarised): 70 s on 16 vCPUs (AMD EPYC).", "HSE06 DFPT permittivity and Born charges with their ground state (24 atoms, 12 k-points, further k-points of its own for the field's response, spin-polarised): 19 min on 32 vCPUs (Intel Xeon).", "PBEsol single point, 2 runs (24 atoms, spin-polarised): 22 s (36 k-points) and 30 s (96 k-points) on 16 vCPUs (AMD EPYC).", "PBEsol relaxation (24 atoms, 36 k-points, spin-polarised, 7 steps): 47 s on 16 vCPUs (AMD EPYC).", "PBEsol single point with band energies, 3 runs (24 atoms, 96 k-points, spin-polarised): from 42 s (bands at 33 k-points) to 83 s (bands at 74 k-points) on 16 vCPUs (AMD EPYC), summing to 3.0 min.", "PBEsol DFPT Γ-point phonons, permittivity and Born charges with their ground state (24 atoms, 48 k-points, further k-points of its own for the field's response, spin-polarised): 8.8 min on 16 vCPUs (AMD EPYC).", "Together these used 37 vCPU-hours."]}}